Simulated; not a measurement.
{"formula": "Rb3Ba2NpSe6", "space_group": "C2/m", "property": "altermagnetism and spin splitting", "method": {"name": "r²SCAN+rVV10", "program": "dft", "known_error": "Its classing of a given order agreed with a second analysis for all 137 antiferromagnets in our tests, so it is as sure as the calculated order and structure."}, "notes": ["These values belong to the calculated collinear order, which may well not be the real one, and another order would have others.", "The values leave out spin–orbit coupling.", "The remaining notes are on the crystal's structure and ground state.", "A partly filled 5f shell has several states in r²SCAN, and a calculation can end in one that is up to 0.1 eV per atom above the lowest, with another gap and another ranking of the magnetic orders.", "The moments on neptunium are the spins alone, without the orbital moment, which opposes the spin and is usually as large or larger. The real moments on neptunium, and their order, may be quite different, or they may vanish.", "r²SCAN puts the filled 5f levels of neptunium too high and the empty ones too low, so the real gap may be much wider than r²SCAN's.", "r²SCAN+rVV10 can choose the wrong magnetic order, or give one to a crystal that really has none."], "caution": "The crystal's structure or ground state is in some doubt; see the notes after the results.", "structure": {"cell": {"a": 7.907, "b": 13.716, "c": 8.228, "beta": 109.01}, "sites": [["Rb", "2a", 0, 0, 0], ["Rb", "4g", 0, 0.326, 0], ["Ba", "4h", 0, 0.1662, 0.5], ["Np", "2d", 0, 0.5, 0.5], ["Se", "4i", 0.2827, 0, 0.7065], ["Se", "8j", 0.214, 0.3541, 0.7059]], "relaxed_in": "r²SCAN+rVV10", "starting_structure": "a calculated one from the Alexandria database"}, "values": {"is_altermagnet": false, "largest_spin_moment_within_a_sphere_μB": 2.66}, "ground_state": {"method": "r²SCAN+rVV10", "program": "dft", "energy_above_hull_meV_per_atom": 31, "magnetic_order": "antiferromagnetic"}, "notes_on_the_results": {"notes": ["In the calculated order, spins are opposed in 2/3 of the Np–Np pairs at 7.91 Å and in none at 8.23 Å. The real crystal's pattern can be another.", "It isn't an altermagnet, since a translation takes one spin's atoms to the other's, which makes the two spins' bands the same at every k-point. None of the orders that were searched is one.", "The remaining notes are on the crystal's structure and ground state.", "In its magnetic order, a distortion strains the crystal by up to 0.4% and shifts atoms by up to 0.01 Å, which is averaged out in the structure that is given."]}}